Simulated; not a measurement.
{"material": "amorphous Zn₅₇Sn₄₃ oxide", "family": "amorphous oxide semiconductors", "design": {"base": "Sn", "second": "Zn", "second_percent": 57, "third": null, "third_percent": 0, "fourth": null, "fourth_percent": 0}, "nominal_atomic_percent": {"O": 58.85, "Sn": 17.7, "Zn": 23.46}, "method": "One cell of this glass, which learned potentials quenched from the melt and DFT then relaxed. One cell's values scatter about the glass's. Springs kept the hot anions from pairing. So fast a quench leaves more disorder than a real glass has, and the composition may really crystallise or unmix. VASP then calculated the cells in r²SCAN+rVV10 at one k-point, without spin. A cell counts as relaxed if no force is over 0.15 eV/Å. A learned potential proposes how the ions follow a strain or a field, and directions in which it slides are pinned. That can leave one cell's modulus a fifth too high. The moduli are Voigt's averages, an upper bound. Neighbours are counted within 1.32 times the cation's usual distance to its three nearest anions, and their means are over the cations. The mean bond length averages each kind of bond's median. The formation energy is from the elements' crystals and molecules, whose runs had their own cutoff and k-meshes, with no correction. The electrons' responses are plain r²SCAN's. ε∞ is from our DFT code, by perturbation theory on a 3×3×3 mesh, with the cells as VASP had relaxed them. The ions' part of κ is VASP's, with Born charges from a finite field at one k-point. The spectrum is VASP's, of independent electrons on a 3×3×3 mesh, with the empty bands raised by HSE06's shift. Tauc's line is fitted where α is 30,000 to 200,000 per cm, and no gap is given where it ends well below the cells' lowest transitions. The index is at 633 nm, from our DFT code's ε∞, with that spectrum's dispersion.", "check_against_measurements": {"summary": "Against measurements on dense films and bulk glasses of oxides and oxynitrides, this method's mean error, and its root-mean-square error in a change, were: density 1% low and 5% (45 cases); Young's modulus 18% low and 21% (29 cases); index 1% high and 3% (34 cases); dielectric constant κ 3% low and 37% (76 cases); Tauc gap 13% low and 23% (31 cases, and 1 with no value). Over amorphous materials of all sorts, they were 1% high and 2% for 50 bond lengths, and 1% high and 13% for 53 coordination numbers. No formation energy or thermal conductivity was compared. Those cases had ε∞ from VASP's finite field at one k-point, so the index and κ with our DFT code's ε∞ haven't been compared with measurements.", "properties": {"density": {"bar": "met", "least_change_taken_as_resolved": "12%"}, "Young's modulus": {"bar": "missed, with an error in a change of 21% (23% among films), against a bar of 11% and 64% for predicting no change", "least_change_taken_as_resolved": "26%"}, "refractive index": {"bar": "missed, with an error in a change of 4.1% among films, against a bar of 3.5% and 19% for predicting no change", "least_change_taken_as_resolved": "7%"}, "dielectric constant κ": {"bar": "missed, with an error in a change of 37% (45% among films), against a bar of 15% and 90% for predicting no change", "least_change_taken_as_resolved": "57%"}, "mean bond length": {"bar": "missed, with an error in a change of 2.7% among films, against a bar of 2% and 22% for predicting no change", "least_change_taken_as_resolved": "4%"}, "mean coordination number": {"bar": "missed, with an error in a change of 13% (15% among films), against a bar of 10% and 69% for predicting no change", "least_change_taken_as_resolved": "17%"}}}, "atoms_in_the_cell": {"O": 60, "Sn": 18, "Zn": 24}, "density_g_per_cm3": 6.243, "youngs_modulus_gpa": 108.071, "mean_coordination": 5.024, "mean_bond_length_angstrom": 2.034, "formation_energy_ev_per_atom": -1.685, "static_dielectric_constant": 16.303, "refractive_index": 2.135, "bulk_modulus_gpa": 96.678, "shear_modulus_gpa": 41.133, "electronic_dielectric_constant": 4.312, "hse06_gap_between_levels_at_gamma_ev": 2.311, "failures": [], "structure_from_the_learned_potential": {"cubic_cell_side_angstrom": 10.782, "positions_angstrom": {"O": [[5.757, 6.186, 7.576], [7.15, 3.885, 2.033], [2.793, 7.485, 4.571], [6.853, 3.703, 7.388], [4.087, 1.585, 2.753], [0.682, 7.302, 8.11], [5.709, 8.944, 7.678], [5.069, 9.113, 4.532], [0.508, 5.622, 10.008], [1.121, 3.872, 1.201], [7.419, 9.307, 9.618], [9.934, 0.718, 4.123], [6.943, 1.056, 3.458], [9.242, 1.862, 1.296], [4.523, 10.082, 10.209], [2.913, 0.584, 8.225], [4.44, 4.514, 2.109], [1.788, 2.357, 5.767], [9.681, 4.589, 7.584], [4.59, 7.112, 2.133], [2.932, 8.98, 6.794], [5.585, 1.259, 8.42], [6.388, 4.331, 10.291], [2.86, 7.901, 9.859], [8.642, 9.909, 1.418], [6.71, 0.718, 6.154], [8.318, 1.25, 8.944], [6.34, 1.489, 0.574], [9.224, 3.708, 10.191], [1.846, 6.258, 2.379], [2.979, 6.232, 7.156], [5.663, 7.137, 10.461], [10.387, 9.85, 9.434], [8.656, 10.008, 7.091], [4.185, 3.667, 7.265], [9.938, 6.101, 2.636], [0.38, 1.793, 9.18], [8.522, 6.926, 10.101], [3.752, 5.082, 10.147], [8.106, 5.58, 4.985], [2.094, 10.615, 4.435], [8.39, 7.12, 7.548], [0.887, 5.524, 5.647], [9.434, 1.925, 6.554], [7.99, 8.5, 4.29], [1.799, 4.073, 8.317], [10.115, 3.801, 4.108], [10.604, 8.092, 5.362], [0.113, 8.006, 0.447], [5.321, 6.443, 4.731], [4.187, 1.169, 5.573], [5.922, 9.254, 1.875], [0.069, 9.242, 2.927], [5.826, 3.455, 4.922], [0.913, 0.936, 1.242], [2.942, 4.308, 4.443], [3.184, 2.089, 10.726], [7.172, 6.501, 2.258], [0.573, 10.568, 6.71], [2.937, 9.416, 1.773]], "Sn": [[6.996, 10.648, 8.064], [0.028, 2.577, 0.189], [5.884, 5.533, 1.056], [2.473, 0.317, 6.344], [9.126, 8.818, 10.623], [9.818, 6.14, 8.725], [10.032, 0.511, 8.006], [5.514, 2.295, 6.651], [2.398, 4.276, 6.431], [1.535, 7.435, 6.211], [6.302, 7.921, 3.377], [2.304, 5.964, 9.115], [7.668, 2.89, 0.325], [6.792, 7.511, 8.776], [3.578, 5.927, 3.442], [10.124, 0.222, 2.208], [6.45, 5.126, 5.918], [4.438, 8.555, 0.634]], "Zn": [[1.381, 8.187, 1.95], [2.299, 2.266, 8.951], [8.759, 8.346, 6.112], [0.675, 5.082, 3.572], [3.771, 9.548, 8.539], [5.557, 0.187, 4.472], [6.908, 0.088, 1.745], [1.129, 8.722, 9.63], [8.421, 4.941, 3.108], [4.621, 7.937, 6.178], [2.853, 0.761, 1.483], [0.241, 5.814, 1.073], [8.609, 3.062, 8.052], [5.163, 4.606, 8.759], [9.589, 7.783, 3.449], [10.719, 2.303, 5.129], [3.069, 3.844, 0.792], [3.112, 2.295, 4.181], [3.252, 9.267, 3.74], [4.819, 1.234, 10.185], [8.25, 1.03, 5.054], [0.244, 9.957, 4.834], [9.744, 4.875, 5.728], [5.786, 2.71, 3.002]]}}, "structure_relaxed_by_dft": {"cubic_cell_side_angstrom": 10.746, "positions_angstrom": {"O": [[5.723, 6.188, 7.521], [7.145, 3.872, 1.978], [2.771, 7.468, 4.543], [6.833, 3.7, 7.35], [4.081, 1.554, 2.732], [0.67, 7.265, 8.09], [5.685, 8.929, 7.663], [5.053, 9.067, 4.534], [0.532, 5.556, 9.983], [1.109, 3.863, 1.3], [7.392, 9.272, 9.609], [9.895, 0.712, 4.113], [6.924, 1.061, 3.454], [9.203, 1.849, 1.274], [4.534, 10.06, 10.175], [2.911, 0.591, 8.209], [4.455, 4.483, 2.112], [1.78, 2.346, 5.754], [9.678, 4.56, 7.537], [4.579, 7.081, 2.11], [2.908, 8.957, 6.772], [5.561, 1.299, 8.407], [6.392, 4.322, 10.213], [2.867, 7.88, 9.822], [8.597, 9.871, 1.424], [6.697, 0.704, 6.156], [8.273, 1.289, 8.973], [6.293, 1.507, 0.585], [9.23, 3.759, 10.185], [1.859, 6.237, 2.338], [2.981, 6.227, 7.117], [5.644, 7.105, 10.413], [10.36, 9.844, 9.454], [8.627, 9.962, 7.152], [4.187, 3.69, 7.189], [9.912, 6.066, 2.637], [0.372, 1.806, 9.164], [8.492, 6.878, 10.089], [3.745, 5.058, 10.129], [8.075, 5.577, 4.953], [2.079, 10.601, 4.413], [8.358, 7.073, 7.533], [0.892, 5.507, 5.601], [9.393, 1.902, 6.54], [7.962, 8.485, 4.291], [1.806, 4.067, 8.271], [10.063, 3.76, 4.08], [10.548, 8.064, 5.358], [0.115, 7.949, 0.443], [5.289, 6.402, 4.692], [4.174, 1.154, 5.556], [5.901, 9.224, 1.872], [0.062, 9.203, 2.914], [5.825, 3.431, 4.883], [0.909, 0.933, 1.244], [2.912, 4.277, 4.389], [3.138, 2.1, 10.705], [7.167, 6.488, 2.237], [0.563, 10.533, 6.705], [2.929, 9.383, 1.765]], "Sn": [[6.954, 10.628, 8.076], [0.046, 2.594, 0.215], [5.888, 5.501, 1.038], [2.459, 0.314, 6.33], [9.092, 8.774, 10.606], [9.785, 6.08, 8.719], [9.995, 0.519, 8.01], [5.5, 2.285, 6.614], [2.386, 4.268, 6.383], [1.521, 7.415, 6.184], [6.287, 7.894, 3.366], [2.311, 5.947, 9.081], [7.658, 2.86, 0.261], [6.765, 7.485, 8.744], [3.565, 5.912, 3.419], [10.081, 0.221, 2.2], [6.421, 5.107, 5.881], [4.423, 8.524, 0.625]], "Zn": [[1.383, 8.157, 1.957], [2.29, 2.272, 8.921], [8.716, 8.334, 6.114], [0.704, 4.964, 3.473], [3.763, 9.515, 8.513], [5.545, 0.171, 4.46], [6.872, 0.097, 1.737], [1.125, 8.69, 9.594], [8.398, 4.898, 3.087], [4.595, 7.872, 6.181], [2.841, 0.736, 1.476], [0.203, 5.853, 1.053], [8.581, 3.062, 7.996], [5.141, 4.582, 8.718], [9.563, 7.737, 3.466], [10.681, 2.284, 5.117], [3.05, 3.841, 0.835], [3.094, 2.26, 4.152], [3.246, 9.253, 3.73], [4.774, 1.258, 10.162], [8.209, 1.065, 5.022], [0.231, 9.923, 4.822], [9.728, 4.895, 5.678], [5.758, 2.706, 2.947]]}}, "run_times": ["melt and quench on the learned potential PET-MAD-S 1.6 (100 atoms): 2,194 s on 16 vCPUs (Intel Xeon).", "r²SCAN response to a field in our DFT code, 4 runs (100 to 102 atoms): 27 to 34 s each on one H100."]}